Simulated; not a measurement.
{"formula": "CsKPtP2", "space_group": "Cmcm", "property": "band gap", "method": {"name": "HSE06, without phonons or spin–orbit coupling, but for the values that name the coupling", "program": "dft", "known_error": "In our tests on nine compounds of Pd, Pt or Ir without moments, none an oxide, fluoride or chloride, HSE06 missed the measured gap by 0.3 eV on average, either way."}, "notes": ["HSE06's band edges were sought on its k-mesh, at points where the ground state's bands lie at or near their edges, and where its own levels pointed to a narrower gap. So a place that symmetry doesn't fix is usually taken from those bands, and is only rough.", "The change that spin–orbit coupling makes to the gap is from HSE06 made self-consistent with it.", "Coordinates of k are in the reciprocal axes of the conventional cell."], "values": {"band_gap_eV": 1.49, "gap_type": "indirect", "valence_top_at": "zone-boundary point k = (0, 1, 0)", "conduction_bottom_at": "near k = (0.56, 0, 0.26)", "least_direct_gap_eV": 1.61, "least_direct_gap_at": "near k = (0.54, 0, 0)", "band_gap_with_spin_orbit_eV": 1.48, "least_direct_gap_with_spin_orbit_eV": 1.59}, "structure": {"cell": {"a": 6.756, "b": 13.283, "c": 6.165}, "sites": [["Cs", "4c", 0, 0.4025, 0.25], ["K", "4c", 0, 0.7886, 0.25], ["Pt", "4a", 0, 0, 0], ["P", "8g", 0.1615, 0.1115, 0.25]], "relaxed_in": "r²SCAN+rVV10", "starting_structure": "a calculated one, made by putting other elements into a structure from the Materials Project or the Crystallography Open Database and relaxing it with the learned potential PET-OMat"}, "ground_state": {"method": "r²SCAN+rVV10", "program": "dft", "energy_above_hull_meV_per_atom": 0, "band_gap_eV": 0.85, "band_gap_with_spin_orbit_eV": 0.84, "magnetic_order": "none"}, "run_times": {"this_property": ["HSE06 single point with band energies, 2 runs (10 atoms): 13 s (3×3×3 k-mesh, bands at 3 k-points) and 19 s (48 k-points, bands at 6 k-points) on 16 vCPUs (AMD EPYC).", "HSE06+SOC single point with band energies (10 atoms, 3×3×3 k-mesh, bands at 3 k-points): 58 s on 16 vCPUs (AMD EPYC).", "Together these used 24 vCPU-minutes."]}}